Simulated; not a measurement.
{"conductor": "Cu (fcc)", "boundary": "Σ5 (310)[001] symmetric tilt boundary", "disorientation_deg": 36.9, "guest": "Ta", "series": ["The resistance that guests add to the Σ5 (310)[001] symmetric tilt boundary of Cu (fcc)", "The resistance that Ta adds to conductors' grain boundaries"], "method": "Landauer transmission at zero bias between two semi-infinite perfect crystals, from plane-wave PAW DFT in our DFT code, in r²SCAN, PBEsol and LAK (the meta-GGA of Lebeda, Aschebrock and Kümmel), all on one structure. The junction's potential comes from a slab of 84 atoms, with about 15 Å or more of each crystal, k-points that span 38 Å or more, a Gaussian smearing of 0.1 eV and no search for lower electronic states. Each crystal's potential comes from a bulk run of its own. The plane waves fade out smoothly around 450 eV in r²SCAN, 360 eV in PBEsol and 570 eV in LAK. The conductance per area, G, is averaged over the electrons' energies at 300 K, with the atoms at rest, and is summed over 1,010 inequivalent k-points in r²SCAN, which the program refined. With G₁ and G₂ the perfect crystals' ballistic conductances, the specific resistance is 1/G − (1/G₁ + 1/G₂)/2, a formula that takes the arriving electrons' directions to be randomised. 1 fΩ m² is 10⁻¹⁵ Ω m². Those sizes and methods are of the cell with 4.95 guests per nm². The clean boundary has the same cutoffs, in its own repeat.", "structure_found_by": "The clean boundary is flat, ordered and at 0 K. 1,189 trials on interatomic potentials, ranked by the learned potential PET-MAD, proposed its forms. r²SCAN relaxed the best in a periodic bicrystal, whose boundaries are about 12 Å apart, and this is the lowest that ended soundly, or the simplest that ties with it. It was then set between two perfect crystals at r²SCAN's lattice, which were held at the offset of that bicrystal's grains, and r²SCAN relaxed the 17 Å between them again, in a slab with about 7 Å or more of each. At 1.24 guests per nm², a learned potential proposed the guest's sites, r²SCAN relaxed 7 of them, and the lowest sound one was taken. Each denser cell starts from that site in a smaller repeat, with no new search, so it needn't be the lowest form at its coverage, and whether it would form wasn't calculated. Every cell was relaxed as a bicrystal with guests at one of its two boundaries, whose grains could part and slide, and then between perfect crystals as the clean one was. The guests are an ordered array, and not a random one. The dilute guest had no moment over 0.1 μB, so no cell has spin.", "tests": "On 15 ordered grain boundaries in 11 conductors, 25 Å of each crystal in the slab changed the resistance by at most 0.5%. Relaxing a region about 10 Å thicker around each of those boundaries changed its resistance by at most 2%. As a second code, SIESTA with TBtrans repeated 200 of our smaller ordered boundaries in PBEsol, on the same structures and by the same formula. Of those, 95 had a guest, and 183 were drawn at random. It gave no result on 2 more. Our DFT code's whole resistance differed from SIESTA's by a median 1.3%, and by at most 20%. In seven null tests, in which the guest was the host's own atom in a shaken supercell, the resistance came within 1.5% of the clean boundary's, and our margin for a real change is twice that. Without the refined run, what the guests add in the main method moved by a median 0.2% of the clean boundary's resistance, and by at most 3%, in 51 cells of 19 cases. A null test at copper's coherent twin was then 3.6% off, so without that run the margin is 7% at a boundary that reflects under a tenth.", "lab_check": "We found no usable measurement of what a known amount of an impurity adds to a boundary's resistance. On elemental metals' clean boundaries this method missed its lab check, as in earlier studies, since real polycrystals resisted up to several times as much.", "the_dilute_site": {"about": "In r²SCAN, PBEsol and RPBE, on r²SCAN's structures, scaled to each method's lattice, at a fixed length and at 0 K. A negative energy favours the boundary over the guest's lowest site in the bulk. In 20 tests, twice the area moved such an energy by about 0.04 eV on average (3 to 6% of the mean size), and by 0.2 eV at most. The lab check above isn't of these energies.", "sort": "in place of Cu", "distance_from_the_boundary's_plane_A": 0.0, "segregation_energy_eV": {"r²SCAN": -1.1, "PBEsol": -1.1, "RPBE": -0.82}}, "by_coverage": [{"guests_per_nm2": 1.24, "guests'_spacing_along_their_rows_and_between_those_A": [9.1, 8.8], "doubts": ["Some of these results are doubtful; see the notes after them."], "results": {"r²SCAN": {"specific_resistance_fOhm_m2": 0.356, "conductance_per_fOhm_m2": 0.8126, "perfect_crystal's_ballistic_conductance_per_fOhm_m2": 1.14, "percent_of_channels_reflected": 29.0, "program's_estimate_of_the_k_sum's_error_in_the_conductance_percent": 0.7}, "PBEsol": {"specific_resistance_fOhm_m2": 0.357, "conductance_per_fOhm_m2": 0.8137, "perfect_crystal's_ballistic_conductance_per_fOhm_m2": 1.15, "percent_of_channels_reflected": 29.1, "program's_estimate_of_the_k_sum's_error_in_the_conductance_percent": 0.7}, "LAK": {"specific_resistance_fOhm_m2": 0.355, "conductance_per_fOhm_m2": 0.8122, "perfect_crystal's_ballistic_conductance_per_fOhm_m2": 1.14, "percent_of_channels_reflected": 28.8, "program's_estimate_of_the_k_sum's_error_in_the_conductance_percent": 0.8}}, "clean_boundary's_specific_resistance_fOhm_m2": {"r²SCAN": 0.153, "PBEsol": 0.151, "LAK": 0.157}, "added_resistance_fOhm_m2": {"r²SCAN": 0.204, "PBEsol": 0.206, "LAK": 0.198}, "added_as_percent_of_the_clean": {"r²SCAN": 133, "PBEsol": 136, "LAK": 126}, "agreement": "All 3 methods with a value have it raise the resistance, by 126% to 136%.", "in_r²SCAN": {"guest's_neighbours_within_1.25_times_its_shortest_bonds_A": {"Cu": [2.66, 2.66, 2.7, 2.7, 2.7, 2.7, 2.82, 2.82, 2.82, 2.82, 2.83, 2.83, 2.87, 2.87]}, "widening_over_the_clean_boundary_A": 0.05, "grains'_slide_from_the_start_A": 0.0, "largest_change_in_a_distance_under_3.5_A_from_the_start_A": 0.03, "guest's_Bader_charge_e": 1.29}, "notes_on_the_results": {"doubts": ["In r²SCAN and PBEsol and LAK this cell or the clean one lacks the second, refined self-consistent run, so their difference is less sure."]}}, {"guests_per_nm2": 2.47, "guests'_spacing_along_their_rows_and_between_those_A": [6.7, 6.1], "doubts": ["Some of these results are doubtful; see the notes after them."], "results": {"r²SCAN": {"specific_resistance_fOhm_m2": 0.555, "conductance_per_fOhm_m2": 0.7003, "perfect_crystal's_ballistic_conductance_per_fOhm_m2": 1.15, "percent_of_channels_reflected": 38.9, "program's_estimate_of_the_k_sum's_error_in_the_conductance_percent": 0.7}, "PBEsol": {"specific_resistance_fOhm_m2": 0.553, "conductance_per_fOhm_m2": 0.7022, "perfect_crystal's_ballistic_conductance_per_fOhm_m2": 1.15, "percent_of_channels_reflected": 38.8, "program's_estimate_of_the_k_sum's_error_in_the_conductance_percent": 0.7}, "LAK": {"specific_resistance_fOhm_m2": 0.555, "conductance_per_fOhm_m2": 0.6989, "perfect_crystal's_ballistic_conductance_per_fOhm_m2": 1.14, "percent_of_channels_reflected": 38.8, "program's_estimate_of_the_k_sum's_error_in_the_conductance_percent": 0.7}}, "clean_boundary's_specific_resistance_fOhm_m2": {"r²SCAN": 0.153, "PBEsol": 0.151, "LAK": 0.157}, "added_resistance_fOhm_m2": {"r²SCAN": 0.402, "PBEsol": 0.402, "LAK": 0.398}, "added_as_percent_of_the_clean": {"r²SCAN": 263, "PBEsol": 266, "LAK": 254}, "agreement": "All 3 methods with a value have it raise the resistance, by 254% to 266%.", "in_r²SCAN": {"guest's_neighbours_within_1.25_times_its_shortest_bonds_A": {"Cu": [2.64, 2.64, 2.69, 2.69, 2.69, 2.69, 2.82, 2.82, 2.85, 2.85, 2.87, 2.87, 2.87, 2.87]}, "widening_over_the_clean_boundary_A": 0.06, "grains'_slide_from_the_start_A": 0.0, "largest_change_in_a_distance_under_3.5_A_from_the_start_A": 0.14, "guest's_Bader_charge_e": 1.3}, "notes_on_the_results": {"doubts": ["In r²SCAN and PBEsol and LAK this cell or the clean one lacks the second, refined self-consistent run, so their difference is less sure."]}}, {"guests_per_nm2": 4.95, "guests'_spacing_along_their_rows_and_between_those_A": [3.6, 5.6], "doubts": ["Some of these results are doubtful; see the notes after them."], "results": {"r²SCAN": {"specific_resistance_fOhm_m2": 0.733, "conductance_per_fOhm_m2": 0.6225, "perfect_crystal's_ballistic_conductance_per_fOhm_m2": 1.14, "percent_of_channels_reflected": 45.6, "program's_estimate_of_the_k_sum's_error_in_the_conductance_percent": 0.7}, "PBEsol": {"specific_resistance_fOhm_m2": 0.741, "conductance_per_fOhm_m2": 0.62, "perfect_crystal's_ballistic_conductance_per_fOhm_m2": 1.15, "percent_of_channels_reflected": 46.0, "program's_estimate_of_the_k_sum's_error_in_the_conductance_percent": 0.7}, "LAK": {"specific_resistance_fOhm_m2": 0.734, "conductance_per_fOhm_m2": 0.6208, "perfect_crystal's_ballistic_conductance_per_fOhm_m2": 1.14, "percent_of_channels_reflected": 45.6, "program's_estimate_of_the_k_sum's_error_in_the_conductance_percent": 0.7}}, "clean_boundary's_specific_resistance_fOhm_m2": {"r²SCAN": 0.153, "PBEsol": 0.151, "LAK": 0.157}, "added_resistance_fOhm_m2": {"r²SCAN": 0.58, "PBEsol": 0.59, "LAK": 0.577}, "added_as_percent_of_the_clean": {"r²SCAN": 380, "PBEsol": 390, "LAK": 368}, "agreement": "All 3 methods with a value have it raise the resistance, by 368% to 390%.", "in_r²SCAN": {"guest's_neighbours_within_1.25_times_its_shortest_bonds_A": {"Cu": [2.64, 2.64, 2.67, 2.67, 2.67, 2.67, 2.86, 2.86, 2.86, 2.86, 2.86, 2.86, 2.91, 2.91]}, "widening_over_the_clean_boundary_A": 0.17, "grains'_slide_from_the_start_A": 0.0, "largest_change_in_a_distance_under_3.5_A_from_the_start_A": 0.1, "guest's_Bader_charge_e": 1.34}, "notes_on_the_results": {"doubts": ["In r²SCAN and PBEsol and LAK this cell or the clean one lacks the second, refined self-consistent run, so their difference is less sure."]}}], "the_boundary": {"about": "In r²SCAN, for the clean boundary in the periodic bicrystal. A bond joins atoms within 3.05 Å. An atom is disturbed if its neighbours lie, as a root mean square, over a tenth of the shortest bond from their places in either grain.", "lattice_constants_A": [3.576, 3.576, 3.576], "energy_J_m2": 0.972, "excess_volume_A3_per_A2": 0.33, "repeat's_area_A2": 20.2, "the_boundary's_plane_is": "a mirror", "disturbed_atoms_per_nm2": 29.7, "net_bonds_missing_per_nm2": 14.8, "shortest_distances_A": {"bicrystal": {"Cu–Cu": 2.29}, "bulk": {"Cu–Cu": 2.53}}}, "structure_at_4.95_guests_per_nm2": {"guest's_place_among_the_atoms_between_counted_from_0": 15, "repeat_in_the_plane_A": [[3.5757, 0.0, 0.0], [0.0, 5.6536, 0.0]], "lower_crystal": {"fills_the_heights_below_A": 2.976, "vectors_A": [[-3.5757, 0.0, 0.0], [0.0, -5.6536, 0.0], [1.7878, -1.6961, 0.5654]], "atoms_A": [["Cu", 0.895, 0.853, 5.52]]}, "atoms_between_A": [["Cu", 0.895, 1.985, 3.258], ["Cu", 2.683, 0.289, 3.817], ["Cu", 0.895, 4.245, 4.382], ["Cu", 2.683, 2.548, 4.956], ["Cu", 0.895, 0.85, 5.515], ["Cu", 2.683, 4.811, 6.069], ["Cu", 0.895, 3.106, 6.641], ["Cu", 2.683, 1.404, 7.218], ["Cu", 0.895, 5.367, 7.77], ["Cu", 2.683, 3.694, 8.309], ["Cu", 0.895, 1.95, 8.91], ["Cu", 2.683, 0.29, 9.536], ["Cu", 0.895, 4.263, 10.045], ["Cu", 2.683, 2.559, 10.47], ["Cu", 2.683, 4.681, 11.655], ["Ta", 0.895, 0.974, 11.655], ["Cu", 2.683, 2.559, 12.841], ["Cu", 0.895, 4.264, 13.266], ["Cu", 2.683, 0.29, 13.775], ["Cu", 0.895, 1.95, 14.401], ["Cu", 2.683, 3.694, 15.002], ["Cu", 0.895, 5.367, 15.541], ["Cu", 2.683, 1.405, 16.093], ["Cu", 0.895, 3.106, 16.67], ["Cu", 2.683, 4.812, 17.242], ["Cu", 0.895, 0.85, 17.796], ["Cu", 2.683, 2.548, 18.354], ["Cu", 0.895, 4.246, 18.929], ["Cu", 2.683, 0.289, 19.493], ["Cu", 0.895, 1.985, 20.053]], "upper_crystal": {"fills_the_heights_above_A": 20.335, "vectors_A": [[3.5757, 0.0, 0.0], [0.0, 5.6536, 0.0], [-1.7878, 1.6961, 0.5654]], "atoms_A": [["Cu", 0.895, 0.853, 17.791]]}}, "run_times": ["r²SCAN relaxation between two leads, in our DFT code (54 atoms): 11 s on one H200.", "r²SCAN relaxation of a bicrystal and its third vector, in our DFT code, 2 runs (80 to 160 atoms): 96 to 188 s each on 32 vCPUs (AMD EPYC, Intel Xeon).", "r²SCAN relaxation of a bicrystal and its third vector, in our DFT code, 2 runs (80 to 160 atoms): 12 s each on one H200.", "r²SCAN relaxation between two leads, in our DFT code, 3 runs (54 to 216 atoms): 123 to 1,132 s each on 32 vCPUs (AMD EPYC, Intel Xeon).", "r²SCAN transmission in our DFT code, 3 runs (84 to 336 atoms): 52 to 329 s each on one H100.", "PBEsol transmission in our DFT code, 2 runs (168 to 336 atoms): 133 to 355 s each on one H100.", "LAK transmission in our DFT code, 2 runs (168 to 336 atoms): 145 to 382 s each on one H100.", "PBEsol transmission in our DFT code, 2 runs (84 atoms): 1,086 to 1,316 s each on 32 vCPUs (Intel Xeon).", "LAK transmission in our DFT code, 2 runs (84 atoms): 662 to 3,727 s each on 32 vCPUs (AMD EPYC, Intel Xeon).", "r²SCAN relaxation of a bicrystal and its third vector, in our DFT code, 2 runs (40 atoms): 17 to 57 s each on 16 vCPUs (AMD EPYC).", "r²SCAN transmission in our DFT code (84 atoms): 766 s on 32 vCPUs (Intel Xeon)."]}